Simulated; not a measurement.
{"formula": "CoPd3Cu2", "space_group": "P4/mmm", "property": "magnetic moments under pressure", "method": {"name": "r²SCAN, from cells of slightly less and more volume with the shape and atoms relaxed, at 0 K", "program": "dft", "known_error": "In our tests of r²SCAN on three strongly magnetic metals, the net moment's fall with pressure was within 12% of the measured one in two of them, but three times too small in YFe₂, and in 29 crystals whose d ln m/d ln V was 1 or more, another meta-GGA found no magnetic order in half, and typically differed by a factor of two in the rest."}, "notes": ["The remaining notes are on the crystal's structure and ground state.", "r²SCAN puts the magnetic metals Cr, Fe and Co too low in energy beside many of their compounds, so one that has been made can seem unstable, most of all where that element is among its competing phases.", "r²SCAN can give a metal moments that are too large, or that the real one lacks, and can choose the wrong order."], "caution": "Some of these results are doubtful; see the notes after them.", "structure": {"cell": {"a": 2.745, "c": 10.565}, "sites": [["Co", "1a", 0, 0, 0], ["Pd", "1d", 0.5, 0.5, 0.5], ["Pd", "2h", 0.5, 0.5, 0.1665], ["Cu", "2g", 0, 0, 0.3351]], "relaxed_in": "r²SCAN", "starting_structure": "a calculated one from the Alexandria database"}, "values": {"log_moment_slope_with_log_volume": null, "hydrostatic_bulk_modulus_GPa": null}, "ground_state": {"method": "r²SCAN", "program": "dft", "energy_above_hull_meV_per_atom": 34, "magnetic_order": "antiferromagnetic", "kind_of_order_is_decided_in_this_method": false}, "notes_on_the_results": {"notes": ["Those differ slightly, which adds to the error of any difference between the runs, and can by itself fail a check.", "Under pressure the cell's shape doesn't follow smoothly, so the numbers that follow may be far off, and don't count as results. With 2% less and more volume (steps of 0.02 in ln V), and the shape and atoms relaxed, in the same magnetic order, the pressure changes by +3.52 and −3.11 GPa, which is a bulk modulus of 166 GPa. Each 1% of volume changes a by 0.41% and c by 0.18%. The integral of the spin density's size, which is 0.50 μB per atom, changes by +0.27% when squeezed and by −0.47% when stretched, so d ln m/d ln V is −0.18.", "Its elastic constants didn't settle whether the structure is mechanically stable, and these results are for it with its symmetry kept.", "The remaining notes are on the crystal's structure and ground state.", "The magnetic order is undecided, since the lowest states are too close to rank with confidence."]}, "run_times": {"this_property": ["r²SCAN relaxation in a fixed cell, 4 runs (12 atoms, 676 k-points, spin-polarised): from 74 s (3 steps) to 5.2 min (5 steps) on 16 vCPUs, summing to 10 min.", "r²SCAN relaxation in a fixed cell, 3 runs (12 atoms, 676 k-points, spin-polarised): from 47 s to 81 s (both of those: 4 steps) on 16 vCPUs, summing to 3.3 min.", "Together these used 3.6 vCPU-hours."]}}